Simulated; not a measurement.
{"formula": "RbBaPaS4", "space_group": "I4mm", "property": "band gap", "method": {"name": "HSE06, without phonons or spin–orbit coupling, but for the values that name the coupling", "program": "dft", "known_error": "In our three tests on gaps that end in an empty f level, HSE06 without spin–orbit coupling lay 0 to 1.1 eV above the measured optical gap."}, "notes": ["The change that spin–orbit coupling makes to the gap is from HSE06 made self-consistent with it.", "Coordinates of k are in the reciprocal axes of the conventional cell.", "The remaining notes are on the crystal's structure and ground state.", "Few compounds of Pa have been made, so a missing competing phase is likelier than usual."], "structure": {"cell": {"a": 5.232, "c": 15.962}, "sites": [["Rb", "2a", 0, 0, 0], ["Ba", "2a", 0, 0, 0.2844], ["Pa", "2a", 0, 0, 0.6394], ["S", "2a", 0, 0, 0.4795], ["S", "2a", 0, 0, 0.8015], ["S", "4b", 0, 0.5, 0.1496]], "relaxed_in": "r²SCAN+rVV10", "starting_structure": "a calculated one from the Alexandria database"}, "values": {"band_gap_eV": 2.1, "gap_type": "indirect", "valence_top_at": "zone-boundary point k = (0.5, 0.5, 0)", "conduction_bottom_at": "Γ", "least_direct_gap_eV": 2.56, "least_direct_gap_at": "zone-boundary point k = (0.5, 0.5, 0)", "band_gap_with_spin_orbit_eV": 2.07, "least_direct_gap_with_spin_orbit_eV": 2.36}, "ground_state": {"method": "r²SCAN+rVV10", "program": "dft", "energy_above_hull_meV_per_atom": 22, "band_gap_eV": 1.72, "band_gap_with_spin_orbit_eV": 1.5, "magnetic_order": "none"}, "run_times": {"this_property": ["HSE06 single point with band energies (7 atoms, 75 k-points, bands at 5 k-points): 1.8 min on 16 vCPUs (Intel Xeon).", "HSE06 single point (7 atoms, 32 k-points): 25 s on 16 vCPUs (Intel Xeon).", "HSE06+SOC single point (7 atoms, 32 k-points): 1.7 min on 16 vCPUs (Intel Xeon).", "Together these used 62 vCPU-minutes."]}}